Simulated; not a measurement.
{"formula": "Ca2IrCuGa", "space_group": "Imm2", "property": "plasma frequency and Fermi velocity", "method": {"name": "r²SCAN", "program": "The DFT code and BoltzTraP2 26.3.1", "known_error": "In our tests on 28 metals, its plasma frequencies missed the measured ones by 13% in the median and were mostly too high, most of all in the magnets Fe and FeSn, at 1.7 and 2.6 times the measured."}, "notes": ["BoltzTraP2 interpolated the bands from 2189 irreducible k-points. The sums over the Fermi surface are at 300 K, without spin–orbit coupling. The plasma frequency is Drude's, unscreened. All electrons are taken to have one mean free path λ, which isn't calculated. Correlations that make electrons heavier are left out."], "structure": {"cell": {"a": 4.197, "b": 9.019, "c": 5.404}, "sites": [["Ca", "4d", 0, 0.3053, 0], ["Ir", "2a", 0, 0, 0.2544], ["Cu", "2a", 0, 0, 0.7426], ["Ga", "2b", 0, 0.5, 0.5118]], "relaxed_in": "r²SCAN", "starting_structure": "a calculated one from the Open Quantum Materials Database"}, "values": {"plasma_frequency_eV": 4.27, "rms_fermi_velocity_1e5_m_per_s": 5.72, "resistivity_times_mean_free_path_1e-16_ohm_m2": 16.7, "lowest_plasma_frequency_eV": 2.76, "highest_plasma_frequency_eV": 6.01, "resistivity_times_mean_free_path_along_best_axis_1e-16_ohm_m2": 9.55, "resistivity_times_mean_free_path_along_worst_axis_1e-16_ohm_m2": 28.7}, "ground_state": {"method": "r²SCAN", "program": "dft", "energy_above_hull_meV_per_atom": 0, "magnetic_order": "none"}, "notes_on_the_results": {"notes": ["The plasma frequency is 6.01 eV along a, 3.29 along c and 2.76 along b, with a root mean square of 4.27. On their own k-mesh, these sums have 0.44 states per eV and atom at the Fermi level.", "The resistivity times λ is 9.55 × 10⁻¹⁶ Ω m² along a, 25.1 along c and 28.7 along b, with a harmonic mean of 16.7."]}, "run_times": {"this_property": ["r²SCAN single point with band energies, 5 runs (5 atoms, 480 k-points): from 20 s (bands at 134 k-points) to 40 s (bands at 320 k-points) on 4 vCPUs (AMD EPYC), summing to 2.8 min.", "r²SCAN single point with band energies, 2 runs (5 atoms, 480 k-points): 15 s (bands at 903 k-points) and 22 s (bands at 2,189 k-points) on 16 vCPUs (AMD EPYC).", "BoltzTraP2, band interpolation and Boltzmann transport, 4 runs (5 atoms, 3 bands): from 6 s (134 irreducible k-points) to 39 s (2,189 irreducible k-points) on 4 vCPUs (AMD EPYC), summing to 61 s.", "Together these used 25 vCPU-minutes."]}}